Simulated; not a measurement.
{"formula": "Sr2CaPbSe4", "space_group": "P2/m", "property": "refractive index and optical absorption", "method": {"name": "r²SCAN+rVV10 by independent particles, moved to HSE06's gap, without excitons, local fields, phonons or spin–orbit coupling", "program": "dft", "known_error": "In our tests on 54 crystals with direct gaps over 1.2 eV, it missed the refractive index measured below the gap by 3% on average, while Abbe numbers were about a quarter too high, and absorption near the edge was often only half the measured."}, "notes": ["If p, d or f levels of Pb form a band edge, spin–orbit coupling mixes them, which can brighten a weak or forbidden transition, though not one that parity forbids, and can shrink the spread between polarisations.", "The onsets share the error of HSE06's gap. In our tests on 56 compounds of Tl, Pb or Bi, HSE06 without spin–orbit coupling missed the measured gap by 0.5 eV on average, and was usually too wide.", "Coordinates of k are in the reciprocal axes of the conventional cell.", "The remaining notes are on the crystal's structure and ground state.", "The gap in r²SCAN+rVV10 is typically 20 to 30% too narrow, by our tests.", "With spin–orbit coupling a gap in r²SCAN+rVV10 is usually too narrow, so it needn't be nearer the real one than the gap without."], "caution": "Some of these results are doubtful; see the notes after them.", "structure": {"cell": {"a": 7.509, "b": 4.343, "c": 7.544, "beta": 109.44}, "sites": [["Sr", "1a", 0, 0, 0], ["Sr", "1f", 0, 0.5, 0.5], ["Ca", "1e", 0.5, 0.5, 0], ["Pb", "1g", 0.5, 0, 0.5], ["Se", "2m", 0.2589, 0, 0.7588], ["Se", "2n", 0.2547, 0.5, 0.2452]], "relaxed_in": "r²SCAN+rVV10", "starting_structure": "a calculated one from the Alexandria database"}, "values": {"refractive_index_at_long_wavelengths": 2.48, "electronic_permittivity": 6.17, "refractive_index_at_589_nm": 2.67, "refractive_index_at_589_nm_by_polarisation": {"along a": 2.64, "perpendicular to the ab plane": 2.68, "along b": 2.69}, "birefringence_at_long_wavelengths": 0.03, "birefringence_at_589_nm": 0.048, "abbe_number": 10, "onset_of_direct_absorption_at_1_per_μm_eV": 3.09, "onset_above_band_gap_eV": 0.21, "onset_of_direct_absorption_at_10_per_μm_eV": 3.63, "direct_absorption_at_589_nm_per_μm": 0, "efficiency_of_an_ideal_solar_cell_0.5_μm_thick_by_direct_absorption_percent": 3.6}, "ground_state": {"method": "r²SCAN+rVV10", "program": "dft", "energy_above_hull_meV_per_atom": 21, "magnetic_order": "none"}, "notes_on_the_results": {"notes": ["Every transition is moved up by 0.29 eV, which makes the least direct gap 2.97 eV, as in HSE06. The band gap in HSE06 is 2.88 eV, and without phonons nothing is absorbed between the two.", "The transition across r²SCAN+rVV10's least direct gap, at the zone-boundary point k = (0.5, 0, 0), is weak: its Kane energy 2|p|²/m is 0.97 eV, as a mean over polarisations. The first transition at that point whose mean Kane energy is 1 eV or more lies 0.63 eV higher.", "Some polarisation reaches 1 per μm at 3.00 eV, and at 3.47 eV all of them do, a spread of 0.47 eV. The first polarisation lies at 54° from c and the last at 34° from c, 88° apart.", "Up to 10 eV, the mean ε₂, smoothed by 0.1 eV, has a peak of 14 at 4.6 eV.", "Sunlight (AM1.5G) offers 2.5 mA/cm² above the band gap of 2.88 eV, of which a film 500 nm thick on a mirror, with no reflection at its front, absorbs 1.5 by direct transitions. With only the radiative loss of a perfect absorber with that gap, a film's efficiency would be 3.6%.", "Spin–orbit coupling, which is left out, narrows the least direct gap by 0.40 eV, and may move the onsets by as much. The Abbe number would be lower, with the edge so near to blue light. A solar cell's efficiency could be far from this one."]}, "run_times": {"this_property": ["HSE06 single point with band energies (8 atoms, 48 k-points, bands at 7 k-points): 23 s on 16 vCPUs (Intel Xeon).", "r²SCAN+rVV10 single point with independent-particle optics (8 atoms, 80 k-points, 111 bands, k·p interpolation between the k-points): 96 s on 4 vCPUs (Intel Xeon).", "r²SCAN+rVV10 single point with independent-particle optics (8 atoms, 80 k-points, 1 k-point for the optics, 33 empty bands): 59 s on 4 vCPUs (Intel Xeon).", "Together these used 16 vCPU-minutes."]}}